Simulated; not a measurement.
{"material": "amorphous Zr₅₁Ca₂₈Ti₁₆P₅", "nominal_atomic_percent": {"Ca": 28.0, "P": 5.0, "Ti": 16.0, "Zr": 51.0}, "how_its_cells_were_made": "The learned potential PET-MAD-S 1.6 cooled 6 melts of about 100 atoms (starting temperature 1900 to 2400 K) at 21 to 27 K/ps, with its pressure corrected to DFT's, to 45% of their starting temperature, and then to 300 K in a few ps. VASP, in r²SCAN at one k-point, without spin, then relaxed each glass's atoms and volume at 0 K. So fast a quench leaves more disorder than a real glass has, and the composition may really crystallise or unmix.", "caution": "Some of these results are doubtful; see the notes after them.", "cell": "Number 1 of 6. One cell's values scatter about the glass's.", "atoms_in_the_cell": {"Ca": 28, "P": 4, "Ti": 16, "Zr": 51}, "structure": {"method": "A learned potential's quench, relaxed in r²SCAN by VASP.", "cubic_cell_side_angstrom": 13.841, "positions_angstrom": {"Ca": [[3.74, 6.62, 2.71], [6.0, 0.9, 0.6], [4.8, 12.0, 7.21], [6.22, 0.23, 4.25], [1.53, 5.51, 13.53], [5.23, 10.57, 10.67], [13.01, 6.1, 2.2], [4.68, 7.77, 12.71], [5.1, 11.14, 0.66], [3.21, 2.84, 2.7], [0.05, 11.01, 3.96], [6.06, 4.64, 0.34], [8.55, 11.07, 12.6], [7.9, 8.16, 1.11], [8.12, 10.61, 5.55], [8.75, 8.29, 10.38], [6.33, 8.58, 7.76], [2.92, 13.11, 3.42], [10.85, 12.59, 4.89], [11.45, 10.47, 1.06], [9.9, 5.37, 13.27], [10.54, 8.33, 3.84], [12.11, 7.99, 12.37], [8.51, 12.54, 2.08], [13.46, 0.64, 3.51], [6.88, 6.96, 4.45], [4.24, 9.89, 4.31], [1.6, 9.31, 1.0]], "P": [[10.65, 7.53, 1.13], [0.31, 3.37, 3.05], [12.81, 4.24, 13.44], [3.33, 0.18, 8.56]], "Ti": [[7.01, 13.66, 11.48], [11.68, 3.14, 1.7], [8.39, 2.52, 11.61], [10.65, 12.78, 7.98], [4.01, 4.79, 11.25], [13.19, 11.93, 7.5], [0.92, 0.22, 12.02], [3.12, 2.43, 9.86], [11.83, 13.13, 12.62], [1.05, 1.32, 8.49], [2.91, 9.09, 8.89], [9.26, 0.26, 12.98], [10.8, 4.78, 7.66], [10.48, 9.92, 7.96], [8.08, 2.94, 8.98], [11.74, 7.31, 8.82]], "Zr": [[4.68, 4.59, 5.46], [9.63, 1.9, 3.74], [11.37, 0.45, 1.2], [1.81, 11.94, 9.33], [13.48, 3.92, 7.95], [8.82, 2.44, 0.93], [9.75, 2.3, 6.78], [2.51, 4.37, 7.68], [8.11, 11.65, 9.01], [11.27, 2.29, 12.56], [0.35, 12.54, 0.65], [12.59, 9.12, 6.5], [7.1, 3.62, 3.48], [6.81, 2.62, 6.42], [5.53, 2.52, 11.52], [4.23, 6.83, 9.48], [1.61, 10.17, 6.76], [2.4, 11.38, 12.23], [3.91, 13.72, 11.17], [5.22, 4.03, 8.6], [3.85, 1.74, 6.54], [2.88, 13.81, 0.23], [1.49, 5.26, 4.87], [6.9, 5.33, 10.74], [0.37, 2.98, 11.2], [0.82, 7.15, 7.69], [9.62, 7.38, 7.12], [12.03, 3.5, 4.74], [7.53, 5.36, 7.56], [3.53, 7.15, 6.38], [13.4, 11.15, 11.97], [2.86, 2.46, 12.77], [11.33, 2.46, 9.57], [1.09, 2.38, 5.69], [9.64, 5.09, 10.04], [9.48, 0.26, 10.11], [1.49, 5.71, 10.2], [13.49, 9.68, 9.33], [0.33, 1.97, 0.56], [0.99, 7.97, 4.72], [8.11, 13.76, 7.05], [12.44, 5.07, 10.82], [12.38, 6.25, 5.87], [1.62, 13.3, 6.48], [9.8, 4.85, 2.61], [10.88, 11.26, 10.36], [12.5, 1.01, 6.9], [12.87, 13.53, 9.84], [5.95, 0.84, 9.02], [1.63, 8.54, 11.41], [9.35, 4.97, 5.29]]}}, "density": {"method": "The volume that VASP's r²SCAN gave after the learned potential's quench.", "known_error": "Against 31 measured amorphous metals it was 3% high on average, and its root-mean-square error in a change was 9%.", "g_per_cm3": 4.17}, "resistivity": {"method": "Calculated by the Kubo–Greenwood formula, in r²SCAN without spin, by our plane-wave PAW DFT code, at 500 eV on a shifted 3×3×3 mesh. The formula's delta function is broadened to a half-width of 0.1 eV at 1/e of its height. The conductivity is averaged over the axes. The structure is VASP's relaxed one, with no thermal motion, so the temperature enters only by the Fermi function. Spin–orbit coupling, localisation beyond the cell, and a real sample's impurities, voids and surfaces are left out.", "known_error": "It narrowly missed our bar on 93 measured amorphous metals with under 40% of Mn, Fe and Co. It was about 10% low on average, and the root-mean-square error of the logarithm was 26% (32% among films), against 53% for one constant. By a split made afterwards, the 71 that are based on transition metals give 21% against 28%, with 83% of clearly different pairs in the right order, where our bar is 85%. All ten that measure over 300 µΩ cm came out at 0.4 to 0.7 of that. Only one of the 93 held nitrogen, and none was a boride or phosphide of an early transition metal.", "cautions": ["Some of these results are doubtful; see the notes after them."], "at_300_k_microohm_cm": 222.0, "at_other_broadenings_microohm_cm": {"0.05 eV": 243.0, "0.2 eV": 210.0, "0.4 eV": 198.0}, "notes_on_the_results": {"cautions": ["In this cell, the program found no broadening at which the conductivity is level at 300 K.", "The ten checked alloys that were calculated at over 200 µΩ cm came out at 0.5 to 1.4 of their measured values, and mostly too low."]}}, "density_of_states": {"method": "Our sums over the same levels, in r²SCAN without spin, by our plane-wave PAW DFT code, each broadened by exp(−x²/s²) with s = 0.15 eV, and counting both spins.", "known_error": "It wasn't checked against measurements. A measured Sommerfeld coefficient is larger than the bare one, by the electrons' coupling to vibrations and spins.", "at_the_fermi_level_per_ev_and_atom": 1.0}, "notes_on_the_results": {"caution": ["Some or all of this alloy's cells have partly unmixed, into domains about as wide as a cell. So the values can depend on the cell's size, and needn't be a uniform glass's."]}, "run_times": ["r²SCAN ground state and Kubo–Greenwood sums in our DFT code (99 atoms): 614 s on 16 vCPUs (AMD EPYC)."]}